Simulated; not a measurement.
{"formula": "CrPd9Bi2", "space_group": "P4/mmm", "property": "magnetocrystalline anisotropy and orbital moments", "method": {"name": "r²SCAN with spin–orbit coupling, in the projected form, by second variation, summed by tetrahedra", "program": "dft", "known_error": "On 20 ferromagnetic metals in our tests, given their measured structures and orders, it had the measured easy direction for 16 and the anisotropy constant within a factor of two for 10, but another order can reverse its sign. r²SCAN has no unique form for spins that can tilt. On 60 random magnets with small cells, in the DFT code but with smearing, older PAW data and coarser k-meshes, the spin–orbit part in its multicollinear form, which we trust less, differed from the projected form's by a median of 21%, and had the other sign for 6. In the projected form, second variation came within 10% of self-consistent runs for 56 of the 58 of those that had both."}, "notes": ["In the calculated order, spins are opposed in all of the Cr–Cr pairs at 4.03 Å and in none at 5.70 Å. The real crystal's pattern can be another.", "With so heavy an element, second variation can be a third off a self-consistent result.", "The anisotropy is for 0 K, and includes the dipolar energy. We haven't tested the orbital moments against measurements.", "The remaining notes are on the crystal's structure and ground state.", "r²SCAN puts the magnetic metals Cr, Fe and Co too low in energy beside many of their compounds, so one that has been made can seem unstable, most of all where that element is among its competing phases.", "r²SCAN can give a metal moments that are too large, or that the real one lacks, and can choose the wrong order."], "structure": {"cell": {"a": 4.032, "c": 12.119}, "sites": [["Cr", "1a", 0, 0, 0], ["Pd", "1c", 0.5, 0.5, 0], ["Pd", "2e", 0, 0.5, 0.5], ["Pd", "2h", 0.5, 0.5, 0.3324], ["Pd", "4i", 0, 0.5, 0.1558], ["Bi", "2g", 0, 0, 0.3225]], "relaxed_in": "r²SCAN", "starting_structure": "a calculated one from the Alexandria database"}, "values": {"anisotropy_constant_MJ_per_m3": -1.21, "anisotropy_energy_meV_per_magnetic_atom": -1.5, "easy_plane_at_right_angles_to": "c", "direction_is_clear_of_the_k_point_error": true, "orbital_moments_μB": {"spins along c": {"Cr": 0.027, "Bi": 0.003}, "spins along a": {"Cr": 0.039, "Bi": -0.001}}}, "ground_state": {"method": "r²SCAN", "program": "dft", "energy_above_hull_meV_per_atom": 10, "magnetic_order": "antiferromagnetic"}, "notes_on_the_results": {"notes": ["Spin–orbit coupling is added to the collinear state by second variation. In r²SCAN the spin moments within atomic spheres are Cr ±3.52 μB.", "The spins lie in the plane at right angles to c. Along c they cost 1.49 meV per magnetic atom more, so K = −1.21 MJ/m³, to within about 0.26 from the k-points and how they are summed.", "In meV per magnetic atom, the energy along a less that along c is made of −0.88 from spin–orbit coupling in second variation with smearing, −0.63 from removing the smearing and +0.02 from the dipolar fields between the atoms (without a sample's shape). Half the change in each element's spin–orbit energy is Cr +0.16, Pd −0.03, Bi −1.50. That splits what two elements cause together equally between them, and would add up to the first part if second order were exact. Here the shares add up to −1.37, which is far from it, so they are at best a rough guide to which element causes the anisotropy.", "Orbital moments are means over a site's atoms, projected on orthogonalised (Löwdin) atomic orbitals, in second variation, and positive where parallel to the atom's spin.", "The dipolar part is summed over the spin density of the run without spin–orbit coupling. It leaves out each atom's field on itself, taking an atom to be all the points that lie nearest to it.", "In its projected form, r²SCAN sees the spin density only along the direction that is being tested, so a tilt of the spins away from that direction has no exchange field.", "By the DFT code's own check, second variation's spin–orbit part may be off even in sign, through terms of higher order in the coupling or too coarse a k-mesh.", "The finest k-mesh has 3,969 points. The directions' energies are summed on it by tetrahedra, which have no smearing but converge more slowly with the k-mesh. The density, the spin and orbital moments and the elements' shares have a Gaussian smearing of 0.1 eV. The PAW data and the cutoff, of 528 eV, are the defaults of the DFT code."]}, "run_times": {"this_property": ["r²SCAN single point (24 atoms, 147 k-points, spin-polarised): 28 s on 8 vCPUs (Intel Xeon).", "NumPy and SciPy, dipolar sum over the spin density: 13 s on 8 vCPUs (Intel Xeon).", "r²SCAN single point with force-theorem magnetic anisotropy, continued from the converged state, 2 runs (24 atoms, 147 k-points, spin-polarised): 6.9 min (1,176-point k-mesh for the non-self-consistent bands) and 14 min (3,969-point k-mesh for the non-self-consistent bands) on 8 vCPUs (Intel Xeon).", "Together these used 2.9 vCPU-hours."]}}